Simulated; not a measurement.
{"formula": "Na5AgO4", "space_group": "C2/m", "property": "effective masses", "method": {"name": "r²SCAN without spin–orbit coupling or phonons, as the bare bands' conductivity masses, averaged over each edge's carriers at 300 K", "program": "The DFT code and BoltzTraP2 26.3.1"}, "notes": ["A carrier's mass is the harmonic mean over directions.", "The distance to the next band is the least at one k-point, among the states within 0.1 eV of the edge.", "Coordinates of k are in the reciprocal axes of the conventional cell.", "The remaining notes are on the crystal's structure and ground state.", "In our tests on oxides and fluorides of Cu or Ag that is beyond divalent, the gap in r²SCAN was typically 45 to 65% narrower than HSE06's, which may itself be too wide."], "caution": "Some of these results are doubtful; see the notes after them.", "values": {"electron_mass_mₑ": 1.3, "electron_masses_by_direction_mₑ": {"at 3° from [101]": 0.71, "along b": 1.3, "at 3° from [10−1]": 7.0}, "electron_density_of_states_mass_mₑ": 1.8, "effective_density_of_conduction_states_at_300_K_per_cm3": 6.2e+19, "conduction_bottom_at": "zone-boundary point k = (0, 1, 0.5)", "distance_to_the_next_conduction_band_eV": 2.57, "hole_mass_mₑ": 10, "hole_masses_by_direction_mₑ": {"along b": 7.4, "at 8° from [101]": 8.4, "at 8° from [10−1]": 28}, "hole_density_of_states_mass_mₑ": 18, "effective_density_of_valence_states_at_300_K_per_cm3": 1.9e+21, "valence_top_at": "zone-boundary point k = (0, 1, 0.5)", "distance_to_the_next_valence_band_eV": 0.0}, "structure": {"cell": {"a": 5.475, "b": 10.263, "c": 5.478, "beta": 108.43}, "sites": [["Na", "2a", 0, 0, 0], ["Na", "4g", 0, 0.295, 0], ["Na", "4h", 0, 0.1913, 0.5], ["Ag", "2d", 0, 0.5, 0.5], ["O", "8j", 0.2225, 0.3607, 0.7325]], "relaxed_in": "r²SCAN", "starting_structure": "a calculated one, made by putting other elements into a structure from the Materials Project or the Crystallography Open Database and relaxing it with the learned potential PET-OMat"}, "ground_state": {"method": "r²SCAN", "program": "dft", "energy_above_hull_meV_per_atom": 0, "magnetic_order": "none"}, "notes_on_the_results": {"notes": ["HSE06 puts the valence top near k = (0.4, 1, −0.4), so the holes' masses may differ from these.", "The gap of these bands, 1.61 eV, is well under HSE06's with spin–orbit coupling, 2.78, so their edges may be other states than the real ones, or have other shapes."], "on_the_method": {"known_error": "We have no test on bands as narrow as its holes', whose masses depend strongly on the functional, and whose real carriers often hop as small polarons."}}, "run_times": {"this_property": ["r²SCAN single point with band energies (10 atoms, 80 k-points, bands at 109 k-points): 16 s on 4 vCPUs (Intel Xeon).", "r²SCAN single point with band energies, 4 runs (10 atoms, 80 k-points): from 9 s (bands at 289 k-points) to 17 s (bands at 263 k-points) on 16 vCPUs, summing to 46 s.", "BoltzTraP2, band interpolation and Boltzmann transport (10 atoms, 6 bands, 629 irreducible k-points): 11 s on 4 vCPUs (AMD EPYC).", "Together these used 14 vCPU-minutes."]}}